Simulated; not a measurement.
{"formula": "Sc4Ni2PdAu", "space_group": "R-3m", "property": "optical response and colour of a metal", "method": {"name": "r²SCAN", "program": "dft", "known_error": "In our tests on 21 metals, its reflectance near 633 nm missed the measured one by 4 percentage points in the median, but by 19 to 28 in copper, TiN and AuAl₂, and in an earlier test by 38 in VN."}, "notes": ["The spectrum is that of independent particles, without local fields or spin–orbit coupling. The free electrons' damping isn't calculated, but taken as 0.1 eV. The transitions between bands are smeared by 0.1 eV, and their lifetimes, which would smooth peaks and dips, are left out.", "A reflectance is a flat surface's at normal incidence, and the colour is that of its mirror reflection in daylight. They and ε are means over polarisations. The film is free-standing and has that mean ε, and the sunlight is AM1.5G. The sphere is far smaller than the wavelength, and a value for a range is a mean over photon energy.", "These are the figures of the magnetic order that is given, and can change much with that order. The plasma energy and colour can be far off if the moments are false.", "The lowest plasmon is taken as the first energy at which ε₁ rises through zero with an ε₂ under 2, or under 5 if that zero is sharp. The strongest peak of energy loss can lie far higher. Over 8 eV ε₁ often grazes zero, so the plasmon can be many eV wide, and another zero could have counted. Its energy hasn't been tested against measurement."], "caution": "The crystal's structure or ground state is in some doubt; see the notes after the results.", "values": {"unscreened_plasma_energy_of_free_electrons_eV": 5.38, "polarisation_of_plasmon_and_onset": "none, as they are those of the mean ε", "lowest_plasmon_eV": 12.33, "interband_onset_eV": null, "reflectance_percent": {"450 nm": 33, "550 nm": 39, "633 nm": 43, "650 nm": 44}, "permittivity_at_633_nm": {"ε1": -1.6, "ε2": 7.9}, "interband_ε2": {"0.5 eV": 33, "0.75 eV": 12, "1 eV": 9.4, "1.25 eV": 8.1, "1.5 eV": 6.8, "2 eV": 7.7, "3 eV": 8.7, "5 eV": 11}, "plasmonic_quality_−ε1/ε2_at_633_nm": 0.2, "colour_CIELAB": {"L*": 69, "a*": 1, "b*": 8, "C*": 8}, "sunlight_absorbed_by_an_opaque_piece_percent": 40, "daylight_through_a_10_nm_film_percent": 47, "width_of_hyperbolic_range_eV": 0.0, "absorption_of_a_small_sphere_in_water_um2_per_um3": {"400 to 700 nm": 25, "700 to 1350 nm": 9.2}, "mean_interband_ε2_from_800_to_2500_nm": 11}, "structure": {"cell": {"a": 4.6, "c": 22.563}, "sites": [["Sc", "6c", 0, 0, 0.1231], ["Sc", "6c", 0, 0, 0.3734], ["Ni", "6c", 0, 0, 0.252], ["Pd", "3a", 0, 0, 0], ["Au", "3b", 0, 0, 0.5]], "relaxed_in": "r²SCAN", "starting_structure": "a calculated one from the Alexandria database"}, "ground_state": {"method": "r²SCAN", "program": "dft", "energy_above_hull_meV_per_atom": 34, "magnetic_order": "antiferromagnetic", "kind_of_order_is_decided_in_this_method": false}, "notes_on_the_results": {"notes": ["The free electrons' plasma energy is 5.38 eV (5.4 across c and 5.3 along c). The mean ε₁ first rises through zero at 2.29 eV, but with an ε₂ of 8.4 that is too damped to count as a plasmon. The lowest zero that is sharp, or has little loss, is the plasmon at 12.33 eV.", "Up to 8 eV, the mean ε₂ of the transitions between bands has local peaks of 12 at 3.7 eV and 7.5 at 6.3 eV. It is already over 1 at 0.3 eV, the lowest energy that is looked at, so no onset is given. A clear window, in which it stays under 1 just above the plasmon, is looked for only where the plasmon lies under 5 eV.", "Between 0.5 and 5 eV, a small sphere of it in water absorbs with its most prominent peak at 3.12 eV, where its cross-section for each volume is 27 μm² per μm³ and ε is 2.4 + 8.0i. By 5 eV that cross-section has risen further, to 47. The sphere's plasmon needs ε₁ near −3.5 and a small ε₂.", "From 5.83 eV to 6.05 eV, ε₁ is negative for one polarisation and positive for another, and that is the widest of several such stretches. But to count as hyperbolic it has to be larger in size than ε₂ in both, and no such range is 0.05 eV wide. Within that stretch it comes nearest at 5.98 eV, where ε is −0.30 + 7.1i across c and 0.28 + 6.9i along c.", "The remaining notes are on the crystal's structure and ground state.", "The magnetic order is undecided, since the lowest states are too close to rank with confidence. Only some starts reach its moments, and DFT often gives such a metal moments that the real one lacks, so this one's may not be real."]}, "run_times": {"this_property": ["r²SCAN single point with independent-particle optics (8 atoms, 864 k-points, 137 bands, k·p interpolation between the k-points, spin-polarised): 2.4 min on 16 vCPUs (AMD EPYC)."]}}